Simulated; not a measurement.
{"formula": "YAgCl4", "space_group": "P2/m", "property": "refractive index and optical absorption", "method": {"name": "r²SCAN+rVV10 by independent particles, moved to HSE06's gap, without excitons, local fields, phonons or spin–orbit coupling", "program": "dft", "known_error": "In our tests on 54 crystals with direct gaps over 1.2 eV, it missed the refractive index measured below the gap by 3% on average, while Abbe numbers were about a quarter too high, and absorption near the edge was often only half the measured."}, "notes": ["Local fields would lower the index and the absorption most for light polarised perpendicular to its layers. In our tests on four layered semiconductors, that index less the one within the layers was 0.2 to 0.6 too high, so a large birefringence may be half the real one, and a small one many times too small or of the wrong sign.", "The onsets rest on HSE06's gap, which is too narrow in such halides, and leave out excitons, which lower a real edge and so take back part of that error. In our tests on five, that gap lay from 1.5 eV under the measured edge of absorption to 0.3 above it.", "Coordinates of k are in the reciprocal axes of the conventional cell.", "The remaining notes are on the crystal's structure and ground state.", "r²SCAN+rVV10 puts Cu's and Ag's filled d levels too high, so such a compound's gap is typically 1 to 2 eV too narrow, and can close."], "caution": "The crystal's structure or ground state is in some doubt; see the notes after the results.", "structure": {"cell": {"a": 5.88, "b": 3.981, "c": 6.778, "beta": 94.29}, "sites": [["Ag", "1a", 0, 0, 0], ["Y", "1f", 0, 0.5, 0.5], ["Cl", "2m", 0.2591, 0, 0.6547], ["Cl", "2n", 0.2377, 0.5, 0.1898]], "relaxed_in": "r²SCAN+rVV10", "starting_structure": "a calculated one from the Alexandria database"}, "values": {"refractive_index_at_long_wavelengths": 1.81, "electronic_permittivity": 3.29, "refractive_index_at_589_nm": 1.85, "refractive_index_at_589_nm_by_polarisation": {"at 16° from a": 1.8, "along b": 1.87, "at 11° from c": 1.87}, "birefringence_at_long_wavelengths": 0.062, "birefringence_at_589_nm": 0.07, "abbe_number": 37, "onset_of_direct_absorption_at_1_per_μm_eV": 4.95, "onset_above_band_gap_eV": 0.9, "onset_of_direct_absorption_at_10_per_μm_eV": 5.09, "direct_absorption_at_589_nm_per_μm": 0, "efficiency_of_an_ideal_solar_cell_0.5_μm_thick_by_direct_absorption_percent": 0.0}, "ground_state": {"method": "r²SCAN+rVV10", "program": "dft", "energy_above_hull_meV_per_atom": 49, "magnetic_order": "none"}, "notes_on_the_results": {"notes": ["Every transition is moved up by 1.08 eV, which makes the least direct gap 4.04 eV, as in HSE06. That is also its band gap.", "The transition across r²SCAN+rVV10's least direct gap, at the zone-boundary point k = (0, 0, 0.5), is forbidden or nearly so: its Kane energy 2|p|²/m is under 0.01 eV. The first transition at that point whose mean Kane energy is 1 eV or more lies 2.67 eV higher.", "Direct absorption that is under 1 per μm, but can still matter in a thick piece, begins at the least direct gap of 4.04 eV.", "Some polarisation reaches 1 per μm at 4.93 eV, and at 5.05 eV all of them do, a spread of 0.12 eV. The first polarisation lies nearly perpendicular to the ab plane and the last along b, 90° apart.", "Up to 11 eV, the mean ε₂, smoothed by 0.1 eV, has peaks of 0.91 at 5.3 eV, 4.4 at 7.6 eV, 4.7 at 9.0 eV and 5.0 at 9.8 eV.", "The remaining notes are on the crystal's structure and ground state.", "Started from a learned potential's guess instead, DFT relaxes the crystal into another form, with space group P2/m and 26.25 Å³ per atom, which is 3 meV per atom lower."]}, "run_times": {"this_property": ["HSE06 single point with band energies (6 atoms, 64 k-points, bands at 1 k-point): 9 s on 16 vCPUs (Intel Xeon).", "r²SCAN+rVV10 single point with independent-particle optics (6 atoms, 100 k-points, 50-point k-mesh for the optics, 64 bands, k·p interpolation between the k-points): 39 s on 4 vCPUs (Intel Xeon).", "r²SCAN+rVV10 single point with independent-particle optics (6 atoms, 100 k-points, 1 k-point for the optics, 19 empty bands): 20 s on 4 vCPUs (Intel Xeon).", "Together these used 6.3 vCPU-minutes."]}}